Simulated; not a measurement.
{"formula": "SmCd2", "space_group": "P6/mmm", "property": "magnetic ground state among collinear orders", "method": {"name": "r²SCAN", "program": "our DFT code", "known_error": "On metals with no moment on V to Ni or in an f shell in our tests, it told rightly whether a magnet has a net moment or is an antiferromagnet in 4 of 7, gave moments to 7 of 18 that have no magnetic order, and made weak magnets' moments several times too large. Its competing phases and elements may have used one too. Put on one zero, their energies agreed within 0.13 meV per atom in nine of ten, but about one magnetic run in fifty ended in another state."}, "notes": ["The moments are spins alone, and a site's is that within a sphere whose radius is about 0.4 of its atom's shortest bond.", "The polarisation is averaged over about 0.1 eV.", "A measured crystal that otherwise matches it is reported with a distortion to a lower symmetry, which the calculated one lacks.", "Sm is calculated as trivalent, with its 4f electrons held in the core, so their moment and levels are left out. Its PAW file is pslibrary's, regenerated with an added f projector that was set by agreement with VASP."], "caution": "Some of these results are doubtful; see the notes after them.", "structure": {"cell": {"a": 4.953, "c": 3.544}, "sites": [["Sm", "1a", 0, 0, 0], ["Cd", "2d", "1/3", "2/3", 0.5]], "relaxed_in": "r²SCAN", "starting_structure": "a measured one from the Crystallography Open Database"}, "values": {"magnetic_order_without_4f_moments": "ferromagnetic", "kind_of_order_is_decided_in_this_method": false, "net_moment_without_4f_moments_μB_per_formula_unit": 0.24, "magnetisation_without_4f_moments_T": 0.038, "site_moments_without_4f_moments_μB": {"Sm": 0.12}, "spin_polarisation_at_fermi_level_percent_without_4f_moments": 16, "list_of_orders": [{"order": "parallel spins", "energy_meV_per_magnetic_atom": 0}, {"order": "no moments", "energy_meV_per_magnetic_atom": 2.9}]}, "ground_state": {"method": "r²SCAN", "program": "our DFT code", "energy_above_hull_meV_per_atom": 0}, "notes_on_the_results": {"notes": ["By their coarse meshes of k-points, the list's energies can be several meV off.", "Its only moments lie outside the 4f shells of Sm. The real crystal's order would be set by the 4f moments, which are left out.", "The crystal's relaxation began in space group P-3m1 with 3 atoms in the primitive cell, and ended within 0.03 Å of the higher symmetry of space group P6/mmm.", "The magnetic order is undecided, since the lowest states are too close to rank with confidence. The values are for one of them. DFT often gives a metal weak moments, outside its 4f shells, that the real one lacks, so this one's may not be real.", "This is the lowest state found from five collinear starts. The list's distances and energies, per Sm, are from rougher runs with fewer k-points, on the structure relaxed from parallel spins. With the two compared states relaxed and with the full k-points, the best other state lies 1.3 meV per Sm higher."]}}